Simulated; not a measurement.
{"formula": "AgInS2", "space_group": "I-42d", "property": "Pockels effect", "method": {"name": "r²SCAN perturbation theory for χ⁽²⁾, the Raman tensors, the Born charges and the vibrations at Γ, in a clamped cell at 0 K and at low optical frequency", "program": "The DFT code, with our own scripts for combining those by Veithen, Gonze and Ghosez's formula", "known_error": "In our tests on three crystals whose gaps in r²SCAN are under 1.5 eV, CdSe's r was 0.9 times the measured one, GaAs's 1.4 times, and CuCl's had the wrong sign."}, "notes": ["r is in Voigt's notation, with x, y and z along a, b and c. Symmetry gives the entries that aren't listed, and all change sign in the inverted crystal.", "Each largest value is over all polarisations of the light and directions of the field. The field's sense, which isn't given, is the one that makes r positive, and its parts' signs follow that.", "A field E changes the refractive index n by −n³rE/2.", "The remaining notes are on the crystal's structure and ground state.", "r²SCAN puts Cu's and Ag's filled d levels too high, so such a compound's gap is typically 0.6 to 1.1 eV too narrow, and can close."], "structure": {"cell": {"a": 5.898, "c": 11.327}, "sites": [["Ag", "4a", 0, 0, 0], ["In", "4b", 0, 0, 0.5], ["S", "8d", 0.2619, 0.25, 0.125]], "relaxed_in": "r²SCAN", "starting_structure": "a measured one from the Crystallography Open Database"}, "values": {"largest_r_pm_per_V": 4.04, "largest_n3r_pm_per_V": 69.0, "largest_n3r_over_the_permittivity_along_the_field_pm_per_V": 7.12, "of_the_largest_r": {"light_polarised": "at θ = 55° from z and φ = 45° from x", "field": "at θ = 55° from z and φ = 45° from x", "electrons_part_pm_per_V": 1.45, "ions_part_pm_per_V": 2.59, "clamped_permittivity_along_the_field": 9.7, "vibrations_that_give_most": [{"frequency_cm-1": 209, "part_pm_per_V": 1.19, "kinetic_energy": "84% on S and 12% on Ag"}, {"frequency_cm-1": 192, "part_pm_per_V": 1.12, "kinetic_energy": "83% on S"}]}, "r_pm_per_V": {"r41": -3.5, "r63": -3.49}, "electrons_parts_pm_per_V": {"r41": -1.26, "r63": -1.25}, "ions_parts_pm_per_V": {"r41": -2.25, "r63": -2.24}, "refractive_indices_for_light_polarised": {"across c": 2.578, "along c": 2.571}}, "measured": ["Measured: refractive index 2.5 (chalcopyrite)."], "ground_state": {"method": "r²SCAN", "program": "dft", "energy_above_hull_meV_per_atom": 0, "magnetic_order": "none"}, "notes_on_the_results": {"notes": ["The electrons' response keeps r²SCAN's own gap, which is about 0.8 eV on its k-mesh, though a mesh can miss the band edges. The cell is clamped, as above its acoustic resonances, so the part that a piezoelectric strain adds is left out.", "The product n³r is largest for about the same light and field as r.", "The ratio of n³r to the clamped permittivity along the field is largest for about the same light and field as r."]}, "run_times": {"this_property": ["r²SCAN DFPT Raman tensors and χ⁽²⁾ with their ground state (8 atoms, 4×4×4 k-mesh, 640-point k-mesh for the field's response in a reduced basis): 46 min on 16 vCPUs (Intel Xeon).", "r²SCAN DFPT Γ-point phonons, permittivity and Born charges with their ground state (8 atoms, 147 k-points, 256-point k-mesh for the field's response in a reduced basis): 2.9 min on 16 vCPUs (AMD EPYC).", "r²SCAN DFPT permittivity and Born charges with their ground state (8 atoms, 432 k-points, 1,344-point k-mesh for the field's response in a reduced basis): 16 min on 16 vCPUs (Intel Xeon).", "Together these used 17 vCPU-hours."]}}